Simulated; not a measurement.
{"formula": "Fe2PdP", "space_group": "Cmcm", "property": "plasma frequency and Fermi velocity", "method": {"name": "r²SCAN", "program": "The DFT code and BoltzTraP2 26.3.1", "known_error": "In our tests on 28 metals, its plasma frequencies missed the measured ones by 13% in the median and were mostly too high, most of all in the magnets Fe and FeSn, at 1.7 and 2.6 times the measured."}, "notes": ["BoltzTraP2 interpolated the bands from 2116 irreducible k-points. The sums over the Fermi surface are at 300 K, without spin–orbit coupling, averaged over magnetic domains. The plasma frequency is Drude's, unscreened. All electrons are taken to have one mean free path λ, which isn't calculated. Correlations that make electrons heavier are left out.", "These are the figures of the magnetic order that is given, and can change much with that order.", "The remaining notes are on the crystal's structure and ground state.", "r²SCAN puts the magnetic metals Cr, Fe and Co too low in energy beside many of their compounds, so one that has been made can seem unstable, most of all where that element is among its competing phases.", "r²SCAN can give a metal moments that are too large, or that the real one lacks, and can choose the wrong order."], "caution": "The crystal's structure or ground state is in some doubt; see the notes after the results.", "structure": {"cell": {"a": 3.639, "b": 8.548, "c": 6.534}, "sites": [["Fe", "8f", 0, 0.1393, 0.06], ["Pd", "4c", 0, 0.4409, 0.25], ["P", "4c", 0, 0.7274, 0.25]], "relaxed_in": "r²SCAN", "starting_structure": "a guess, made by putting other elements into another crystal's structure, and relaxing or resizing it with learned potentials"}, "values": {"plasma_frequency_eV": 1.88, "rms_fermi_velocity_1e5_m_per_s": 2.43, "resistivity_times_mean_free_path_1e-16_ohm_m2": 37.1, "lowest_plasma_frequency_eV": 1.73, "highest_plasma_frequency_eV": 1.99, "resistivity_times_mean_free_path_along_best_axis_1e-16_ohm_m2": 32.9, "resistivity_times_mean_free_path_along_worst_axis_1e-16_ohm_m2": 45.0}, "ground_state": {"method": "r²SCAN", "program": "dft", "energy_above_hull_meV_per_atom": 91, "magnetic_order": "antiferromagnetic"}, "notes_on_the_results": {"notes": ["The plasma frequency is 1.99 eV along c, 1.91 along a and 1.73 along b, with a root mean square of 1.88. On their own k-mesh, these sums have 0.29 states per eV and atom at the Fermi level.", "The resistivity times λ is 32.9 × 10⁻¹⁶ Ω m² along c, 35.5 along a and 45.0 along b, with a harmonic mean of 37.1.", "The remaining notes are on the crystal's structure and ground state.", "In its magnetic order, a distortion strains the crystal by up to 0.8% and shifts atoms by up to 0.05 Å, which is averaged out in the structure that is given."]}, "run_times": {"this_property": ["r²SCAN single point with band energies, 12 runs (16 atoms, 480 k-points, spin-polarised): from 38 s (bands at 108 k-points) to 89 s (bands at 320 k-points) on 16 vCPUs (AMD EPYC), summing to 14 min.", "BoltzTraP2, band interpolation and Boltzmann transport, 4 runs (16 atoms, 14 bands): from 4 s (108 irreducible k-points) to 19 s (2,116 irreducible k-points) on 4 vCPUs (Intel Xeon), summing to 32 s.", "Together these used 3.7 vCPU-hours."]}}